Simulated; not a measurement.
{"formula": "Cd2GeSiP4", "space_group": "I-4", "property": "surface energy and band edges", "of": {"face": "(1 0 1)", "terminations": ["P, with Ge at 0.41 Å beneath it as cut", "Cd, with P at 0.68 Å beneath it as cut"]}, "method": {"name": "r²SCAN on a slab", "program": "dft"}, "notes": ["The cut breaks 8.7 Cd–P (2.56 to 2.57 Å) and 2.9 Ge–P (2.34 Å) bonds per nm², for the two new faces together.", "The slab's two sides differ, so its energy and stress are their means, and any pair of numbers is in the order of the terminations.", "The slab is bare and stoichiometric. A learned potential (PET-OMat) chose its cut.", "The remaining notes are on the crystal's structure and ground state.", "The gap in r²SCAN is typically 20 to 30% too narrow, by our tests."], "caution": "Some of these results are doubtful; see the notes after them.", "values": {"mean_surface_energy_J_per_m2": null, "ionisation_energy_eV": null, "electron_affinity_eV": null}, "structure": {"cell": {"a": 5.728, "c": 10.65}, "sites": [["Cd", "2a", 0, 0, 0], ["Cd", "2c", 0, 0.5, 0.25], ["Ge", "2b", 0, 0, 0.5], ["Si", "2d", 0, 0.5, 0.75], ["P", "8g", 0.2101, 0.2561, 0.628]], "relaxed_in": "r²SCAN", "starting_structure": "a calculated one from the Open Quantum Materials Database", "slab": {"atoms": 32, "thickness_A": 20.2, "surface_cell": {"a": 5.73, "b": 6.69, "gamma": 115.3}}}, "ground_state": {"method": "r²SCAN", "program": "dft", "energy_above_hull_meV_per_atom": 0, "magnetic_order": "none"}, "notes_on_the_results": {"notes": ["As cut, the slab has an electric field inside, from a polar cut or from charge that passes between its sides, and it wasn't relaxed. Another termination of this face needn't have one. Such a field tilts a slab's levels, and makes its energy depend on its thickness. So its figures are unreliable, and none is given as a value."], "on_the_method": {"known_error": "None applies, since it gives no value."}}, "run_times": {"this_property": ["The learned potential PET-OMat, first guess at the structure, which DFT may not use (8 atoms): 7 s on 4 vCPUs (AMD EPYC).", "The learned potential PET-OMat, screening and relaxations of candidate slabs, 3 runs (at most 128 atoms): from 52 s (1 face) to 4.3 min (14 faces) on 16 vCPUs, summing to 6.1 min.", "r²SCAN single point, 26 runs: from 12 s (16 atoms, 105 k-points) to 4.5 min (64 atoms, 54 k-points, cell with vacuum) on 16 vCPUs, summing to 24 min.", "r²SCAN single point, 9 runs: from 12 s (8 atoms, 60 k-points) to 50 s (48 atoms, 4 k-points, cell with vacuum) on 4 vCPUs, summing to 3.6 min.", "r²SCAN relaxation in a fixed cell, 8 runs (cell with vacuum): from 17 s (24 atoms, 9 k-points, 5 steps) to 2.1 min (64 atoms, 12 k-points, 8 steps) on 16 vCPUs (AMD EPYC), summing to 7.0 min.", "r²SCAN single point with band energies, 4 runs (cell with vacuum): from 64 s (40 atoms, 9 k-points, bands at 20 k-points) to 4.5 min (64 atoms, 16 k-points, bands at 20 k-points) on 16 vCPUs, summing to 9.9 min.", "r²SCAN single point with band energies (8 atoms, 4×4×4 k-mesh, bands at 1 k-point): 9 s on 4 vCPUs (AMD EPYC).", "HSE06 single point with band energies (8 atoms, 4×4×4 k-mesh, bands at 1 k-point): 21 s on 16 vCPUs (Intel Xeon).", "HSE06 single point, 4 runs (cell with vacuum): from 2.0 min (24 atoms, 4 k-points) to 28 min (48 atoms, 6 k-points) on 16 vCPUs (AMD EPYC), summing to 74 min.", "Together these used 33 vCPU-hours.", "These runs were for 6 cuts of its faces together."]}}